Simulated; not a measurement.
{"formula": "Ag5(PO4)F2", "space_group": "Amm2", "property": "Seebeck coefficient against doping and temperature", "of": {"carriers": "holes"}, "method": {"name": "Boltzmann equation at a constant relaxation time, on r²SCAN's bands with spin–orbit coupling", "program": "The DFT code and BoltzTraP2 26.3.1", "known_error": "In our tests on 18 doped crystals with gaps under 1 eV in r²SCAN, it missed 76 measured coefficients by 24 μV/K in the median, and nine in ten by under 100."}, "notes": ["BoltzTraP2 interpolated the bands from 208 k-points that symmetry leaves distinct, and misses further points near the edges by about 1 meV.", "The undoped values hang on the gap, and the coefficient above all on the assumption that electrons and holes have the same relaxation time. At 300 K they hold only for a perfect crystal, since a real one's defects can outnumber so few carriers.", "Each mass is that of one parabolic band with as many holes and the same conductivity or Seebeck coefficient. Those are of the holes alone, and count the undoped crystal's own among them.", "While one sign of carrier conducts, the coefficient depends on how the relaxation time changes with energy, and not on its length. The second set of values has scattering in proportion to the density of states, which in doped crystals missed measurements by more, nearly always falling short, and sometimes had the wrong sign.", "The highest power factor is sought among the dopings of 10¹⁷ to 10²¹ per cm³ that give the coefficient the carriers' own sign, and leave the Fermi level within 0.5 eV of the gap.", "Doping only moves the Fermi level in the static crystal's bands, which is crude at 10²¹ per cm³. Phonon drag and polarons are left out, and whether the crystal can be so doped or so heated isn't calculated.", "The remaining notes are on the crystal's structure and ground state.", "r²SCAN puts Cu's and Ag's filled d levels too high, so such a compound's gap is typically 0.8 to 1.5 eV too narrow, and can close."], "caution": "Some of these results are doubtful; see the notes after them.", "values": {"net_doping_per_cm3": [1e+18, 1e+19, 1e+20, 1e+21], "seebeck_coefficient_microvolt_per_K": {"300 K": [664, 477, 279, 92], "600 K": [-138, 232, 333, 141], "900 K": [-131, -83, 258, 168]}, "seebeck_coefficient_with_scattering_by_density_of_states_microvolt_per_K": {"300 K": [392, 465, 270, 85], "600 K": [-325, -328, 236, 132], "900 K": [-231, -243, -184, 135]}, "seebeck_coefficient_by_axis_microvolt_per_K": {"a": {"300 K": [669, 477, 279, 92], "600 K": [-33, 324, 335, 140], "900 K": [-57, 5, 294, 165]}, "b": {"300 K": [622, 507, 310, 125], "600 K": [-330, -162, 349, 177], "900 K": [-248, -243, 59, 205]}, "c": {"300 K": [657, 473, 274, 84], "600 K": [-190, 164, 324, 135], "900 K": [-169, -133, 222, 166]}}, "conductivity_over_relaxation_time_1e18_per_ohm_m_s": {"300 K": [0.016, 0.16, 1.6, 15], "600 K": [0.25, 0.24, 1.5, 14], "900 K": [1.3, 1.2, 1.6, 13]}, "conductivity_over_relaxation_time_by_axis_1e18_per_ohm_m_s": {"a": {"300 K": [0.034, 0.34, 3.4, 33], "600 K": [0.38, 0.46, 3.2, 31], "900 K": [2.0, 1.9, 3.3, 28]}, "b": {"300 K": [0.0017, 0.016, 0.16, 2.0], "600 K": [0.15, 0.076, 0.21, 2.3], "900 K": [0.86, 0.71, 0.4, 2.4]}, "c": {"300 K": [0.011, 0.11, 1.1, 10], "600 K": [0.21, 0.18, 1.0, 9.5], "900 K": [1.2, 1.0, 1.1, 8.5]}}, "undoped_seebeck_coefficient_microvolt_per_K": {"300 K": -334, "600 K": -175, "900 K": -135}, "undoped_seebeck_coefficient_with_scattering_by_density_of_states_microvolt_per_K": {"300 K": -602, "600 K": -317, "900 K": -230}, "undoped_seebeck_coefficient_by_axis_microvolt_per_K": {"a": {"300 K": -186, "600 K": -82, "900 K": -63}, "b": {"300 K": -611, "600 K": -332, "900 K": -248}, "c": {"300 K": -392, "600 K": -219, "900 K": -172}}, "undoped_conductivity_over_relaxation_time_1e18_per_ohm_m_s": {"300 K": 0.0033, "600 K": 0.27, "900 K": 1.4}, "undoped_conductivity_over_relaxation_time_by_axis_1e18_per_ohm_m_s": {"a": {"300 K": 0.0049, "600 K": 0.4, "900 K": 2.0}, "b": {"300 K": 0.002, "600 K": 0.17, "900 K": 0.88}, "c": {"300 K": 0.0029, "600 K": 0.23, "900 K": 1.2}}, "undoped_carriers_of_each_sign_per_cm3": {"300 K": 4.2e+16, "600 K": 3.5e+18, "900 K": 1.9e+19}, "fermi_level_below_the_valence_band_top_eV": {"300 K": [-0.15, -0.09, -0.03, 0.07], "600 K": [-0.27, -0.21, -0.1, 0.06], "900 K": [-0.31, -0.29, -0.18, 0.02]}, "conductivity_mass_in_electron_masses": {"300 K": [1.8, 1.8, 1.8, 1.9], "600 K": [1.9, 1.9, 1.9, 2.0], "900 K": [2.1, 2.1, 2.1, 2.2]}, "seebeck_mass_in_electron_masses": {"300 K": [4.1, 4.1, 4.0, 3.3], "600 K": [3.2, 3.2, 3.2, 2.8], "900 K": [2.7, 2.7, 2.7, 2.4]}, "highest_power_factor_over_relaxation_time_1e10_W_per_m_K2_s": {"300 K": 16, "600 K": 30, "900 K": 36}, "doping_at_that_power_factor_per_cm3": {"300 K": 4e+20, "600 K": 7e+20, "900 K": 9e+20}, "seebeck_coefficient_at_that_power_factor_microvolt_per_K": {"300 K": 169, "600 K": 173, "900 K": 177}, "gap_of_these_bands_eV": 0.37}, "structure": {"cell": {"a": 6.813, "b": 8.849, "c": 5.519}, "sites": [["Ag", "2a", 0, 0, 0], ["Ag", "8f", 0.2594, 0.1649, 0.3934], ["P", "2b", 0.5, 0, 0.8863], ["O", "4c", 0.3182, 0, 0.0546], ["O", "4e", 0.5, 0.1438, 0.7273], ["F", "4d", 0, 0.1886, 0.6669]], "relaxed_in": "r²SCAN", "starting_structure": "a calculated one, made by putting other elements into a structure from the Materials Project or the Crystallography Open Database and relaxing it with the learned potential PET-OMat"}, "ground_state": {"method": "r²SCAN", "program": "dft", "energy_above_hull_meV_per_atom": 22, "magnetic_order": "none"}, "notes_on_the_results": {"notes": ["The undoped crystal's own electrons and holes change the coefficient by 10 μV/K or more up to 10¹⁸ per cm³ at 300 K, up to 10¹⁹ at 600 K and up to 10²⁰ at 900 K, and the second set's often at heavier doping and lower temperature too. Those values, of which some even have their sign reversed, hang on the gap, and on giving electrons and holes the same relaxation time. r²SCAN usually makes a gap too narrow. HSE06 gives these bands a gap of 1.47 eV.", "The bands have a gap of 0.37 eV, against a gap of 0.38 eV without spin–orbit coupling.", "Within 0.3 eV of their top, the valence bands have maxima at the zone-boundary point k = (0.5, 0.5, 0.5) (one valley) and at Γ (one valley, 0.29 eV lower). Here k is in the reciprocal axes of the conventional cell. Valleys with a barrier of under 15 meV between them count as one.", "The values without an axis are for grains of all orientations side by side. It can conduct under 5% as well along b as it does at best, so the coefficient there is of little use, and a few carriers of the other sign can set it.", "The remaining notes are on the crystal's structure and ground state.", "The crystal's relaxation moved far from the starting structure."]}, "run_times": {"this_property": ["r²SCAN+SOC single point with band energies, 3 runs (12 atoms, 128 k-points): from 21 s (bands at 52 k-points) to 56 s (bands at 142 k-points) on 16 vCPUs, summing to 2.1 min.", "BoltzTraP2, band interpolation and Boltzmann transport (12 atoms, 16 bands, 208 irreducible k-points): 8 s on 4 vCPUs (Intel Xeon).", "BoltzTraP2, band interpolation and search for valleys (12 atoms, 16 bands, 208 irreducible k-points): 3 s on 4 vCPUs (Intel Xeon).", "Together these used 34 vCPU-minutes."]}}